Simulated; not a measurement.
{"formula": "Ba6Ge5N2", "space_group": "Pmmn", "property": "surface energy and work function", "of": {"face": "(0 1 1)", "terminations": ["Ge, with Ba (out of BaGe) at 0.19 Å and Ge at 1.43 Å beneath it as cut", "Ba, with Ge (out of BaGe) at 0.32 Å and Ge at 0.71 Å beneath it as cut"]}, "method": {"name": "r²SCAN on a slab", "program": "dft", "known_error": "In our r²SCAN tests, work functions were 0.2 eV too low on average and up to 0.7 (37 faces of 16 crystals), and five elements' mean surface energies within 21% of measurement; compounds' are untested."}, "notes": ["The surface stress is rough: in our test on one face of a metal, it went from 0.8 to 1.9 N/m with the mesh and the thickness.", "The cut isn't flat, but goes round some atoms.", "The cut breaks 15.7 Ba–Ge (3.34 to 3.75 Å) and 1.1 Ba–N (2.61 Å) bonds per nm², besides 1.1 Ba–Ge (3.90 Å) contacts, for the two new faces together.", "The slab's two sides differ, so its energy and stress are their means, and any pair of numbers is in the order of the terminations.", "The slab is bare and stoichiometric. A learned potential (PET-OMat) chose its cut and starting positions, from which r²SCAN relaxed it, with its middle held. A reconstruction may have been missed, and no other thickness was tried."], "values": {"mean_surface_energy_J_per_m2": 0.66, "work_function_eV": [2.45, 2.52], "mean_tensile_surface_stress_averaged_over_directions_N_per_m": 0.5, "outer_atoms_move_out_from_slab_middle_A": [{"Ge": -0.24}, {"Ba": -0.21}]}, "structure": {"origin_choice": 2, "cell": {"a": 4.184, "b": 18.941, "c": 9.666}, "sites": [["Ba", "2a", 0.25, 0.25, 0.2453], ["Ba", "2b", 0.25, 0.75, 0.1556], ["Ba", "4e", 0.25, 0.0669, 0.8872], ["Ba", "4e", 0.25, 0.6105, 0.4645], ["Ge", "2a", 0.25, 0.25, 0.5907], ["Ge", "4e", 0.25, 0.0575, 0.2597], ["Ge", "4e", 0.25, 0.6175, 0.8464], ["N", "4e", 0.25, 0.17, 0.7082]], "relaxed_in": "r²SCAN", "starting_structure": "a calculated one from the Materials Project", "slab": {"atoms": 52, "thickness_A": 17.2, "surface_cell": {"a": 4.18, "b": 21.27, "gamma": 90.0}}}, "ground_state": {"method": "r²SCAN", "program": "dft", "energy_above_hull_meV_per_atom": 0, "magnetic_order": "none"}, "notes_on_the_results": {"notes": ["Another cut of this face gives 0.71 J/m², as the mean of its two sides.", "Another cut of this face gives 0.73 J/m²."]}, "run_times": {"this_property": ["The learned potential PET-OMat, first guess at the structure, which DFT may not use (26 atoms): 10 s on 4 vCPUs (AMD EPYC).", "The learned potential PET-OMat, screening and relaxations of candidate slabs, 3 runs (at most 112 atoms): from 43 s (1 face) to 6.0 min (13 faces) on 16 vCPUs, summing to 9.0 min.", "r²SCAN relaxation in a fixed cell, 6 runs (cell with vacuum): from 43 s (26 atoms, 36 k-points, 6 steps) to 3.3 min (52 atoms, 18 k-points, 7 steps) on 16 vCPUs (AMD EPYC), summing to 11 min.", "r²SCAN single point, 9 runs: from 34 s (26 atoms, 78 k-points, cell with vacuum) to 2.5 min (52 atoms, 39 k-points, cell with vacuum) on 16 vCPUs (AMD EPYC), summing to 11 min.", "Together these used 8.3 vCPU-hours.", "These runs were for 6 cuts of its faces together."]}}